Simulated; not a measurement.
{"formula": "BaCoNpO6", "space_group": "P312", "property": "relaxed structure and formation energy", "method": {"name": "r²SCAN+U (U = 2.3 eV on Co and 1 eV on Np)", "program": "dft", "known_error": "On 18 oxides and halides of Np and Pu in our tests, each left out of the fit of its elements' energies, it missed measured formation enthalpies by 0.04 eV per atom on average, but, partly against estimated enthalpies, it put some halides 0.05 to 0.27 too low."}, "notes": ["A learned potential took the relaxation's first steps, and DFT finished it. No distortion of lower symmetry was looked for, except any that an order of spins or orbitals brings, so the crystal may be unstable against one.", "The values with spin–orbit coupling rest on a further run, with no atom moved. All the others leave it out.", "The hull is built from a list of measured and predicted phases of these elements, in the same method. Most of those were relaxed by a learned potential and then loosely by DFT, which in a few left the potential's cell as it was.", "The energies of the metals with a U, and of O₂, F₂ and Cl₂, each have a shift that is fitted to measured formation enthalpies.", "The formation energy is relative to bcc Ba, Co's fitted energy, Np's fitted energy and O₂'s fitted energy.", "Our list of phases has no other structure of this formula, so none was compared.", "Neptunium has no stable isotope, so this crystal is radioactive.", "The formation energy isn't corrected for spin–orbit coupling.", "In our tests on NpO₂ and PuO₂, the gap in r²SCAN+U was 0.9 to 1.4 eV too narrow (against the measured gaps in McCleskey et al., J. Appl. Phys. 113, 013515, 2013).", "With spin–orbit coupling a gap in r²SCAN+U is usually too narrow, so it needn't be nearer the real one than the gap without."], "values": {"formation_energy_eV_per_atom": -2.341, "energy_above_hull_meV_per_atom": 150, "band_gap_eV": 1.12, "gap_is_direct": true, "least_direct_gap_eV": 1.12, "density_g_per_cm3": 6.42, "volume_Å3_per_atom": 15.22, "magnetic_order": "none", "band_gap_with_spin_orbit_eV": 0.82, "least_direct_gap_with_spin_orbit_eV": 0.82, "dimensions_of_bonding": 3, "is_polar": false, "nearest_neighbours_Å": {"Co–O": 1.92, "Np–O": 2.01, "Ba–O": 2.68}, "neighbours": {"Ba": "6 O at 2.68 Å [BaO₆ octahedron, angles 77 to 104°]", "Co": "6 O at 1.92 Å [CoO₆ octahedron, angles 83 to 96°]", "Np": "6 O at 2.01 Å [NpO₆ octahedron, angles 79 to 96°]", "O": "1 Co at 1.92 Å, 1 Np at 2.01 Å and 1 Ba at 2.68 Å"}, "shortest_distances_of_other_pairs_Å": {"Co–Np": 2.99}, "lowest_mixture_of_other_formulas": [{"formula": "BaNpO4", "space_group": "Pbcm", "share_of_atoms": 0.667, "formation_energy_eV_per_atom": -3.227, "structure_is_from": "the Materials Project"}, {"formula": "Co3O4", "space_group": "Fd-3m", "share_of_atoms": 0.259, "formation_energy_eV_per_atom": -1.309, "structure_is_from": "the Materials Project"}, {"formula": "O2", "share_of_atoms": 0.074}], "energy_above_that_mixture_meV_per_atom": 150}, "structure": {"cell": {"a": 5.183, "c": 5.889}, "sites": [["Ba", "1a", 0, 0, 0], ["Co", "1d", "1/3", "2/3", 0.5], ["Np", "1f", "2/3", "1/3", 0.5], ["O", "6l", 0.0136, 0.3796, 0.6859]], "relaxed_in": "r²SCAN+U (U = 2.3 eV on Co and 1 eV on Np)", "before_relaxation": {"source": "a calculated one from the Alexandria database", "space_group": "P312", "cell": {"a": 5.238, "c": 5.935}, "sites": [["Ba", "1a", 0, 0, 0], ["Co", "1d", "1/3", "2/3", 0.5], ["Np", "1f", "2/3", "1/3", 0.5], ["O", "6l", 0.0126, 0.3821, 0.6873]]}}, "notes_on_the_results": {"notes": ["Through its 6 O, Ba shares corners with 6 Co and 6 Np. Through its 6 O, Co shares edges with 3 Np, and corners with 6 Ba. Through its 6 O, Np shares edges with 3 Co, and corners with 6 Ba.", "This is the lowest state found from five collinear starts. With the two compared states relaxed and with the full k-points, this state lies 235 meV per Co below parallel spins. Of the final runs with clear moments, the lowest is antiferromagnetic, with moments of up to 2.9 μB, and lies 197 meV per Co above the ground state.", "Occupations of the d and f shells' natural orbitals, out of 1 for each spin, with U = 2.3 eV on Co and 1 eV on Np: Co, 0.99 × 2, 0.98, 0.34 × 2 in both spins; Np, 0.40 × 3, 0.20, 0.19 × 2, 0.03 in both spins.", "A run that starts from free atoms' orbitals, with high parallel spins, ends instead in another insulating state with moments of 3.2 μB. That lies 121 meV per atom above the lowest state that a search of the orbitals finds, with both on a starting guess that a learned potential had relaxed and DFT hadn't.", "The band gap is direct, at a point near k = (0, 0, 0.39). The conduction bands are as low at A, to within 0.01 eV. Here k is in the reciprocal axes of the conventional cell."]}, "run_times": {"relaxation_and_ground_state": ["The learned potential PET-OMat, first guess at the structure, which DFT may not use (9 atoms): 7 s on 4 vCPUs (Intel Xeon).", "r²SCAN+U single point, 16 runs: from 9 s (9 atoms, 4×4×4 k-mesh, light settings) to 7.4 min (9 atoms, 81 k-points, spin-polarised) on 4 vCPUs (Intel Xeon), summing to 22 min.", "r²SCAN+U single point, 7 runs (spin-polarised): from 24 s (9 atoms, 192 k-points, light settings) to 2.3 min (18 atoms, 128 k-points) on 16 vCPUs (Intel Xeon), summing to 6.9 min.", "r²SCAN+U search for the lowest filling of the orbitals, 2 runs (9 atoms, 3×3×3 k-mesh, spin-polarised, light settings): 3.5 to 6.2 min each on 4 vCPUs (Intel Xeon).", "r²SCAN+U relaxation, 8 runs: from 30 s (9 atoms, 7×7×7 k-mesh, 5 steps) to 5.2 min (18 atoms, 36 k-points, spin-polarised, 20 steps) on 16 vCPUs (Intel Xeon), summing to 12 min.", "r²SCAN+U single point with band energies, 2 runs (9 atoms, 7×7×7 k-mesh): 29 s (bands at 11 k-points) and 43 s (bands at 67 k-points) on 4 vCPUs (Intel Xeon).", "r²SCAN+U+SOC single point with band energies (9 atoms, 4×4×4 k-mesh, bands at 10 k-points): 73 s on 4 vCPUs (Intel Xeon).", "r²SCAN+U+SOC single point with band energies (9 atoms, 4×4×4 k-mesh, with a search for the band edges over many further k-points): 35 s on 16 vCPUs (Intel Xeon).", "Together these used 7.5 vCPU-hours."]}}